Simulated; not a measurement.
{"film": "Mo", "face": "Mo(111)", "precursor": "MoO2I2", "co_reactants": ["SiH4"], "about": "A calculated cycle of thermal atomic layer deposition (ALD), in growth on one face of the film itself, so it says nothing of nucleation on another material. Its values are calculated, and use a measurement only where they say so. The precursor and the process may never have been tried, and volatility wasn't calculated. * marks an adsorbed species, (g) a gas and (s) a solid. Formulas show which atoms are joined, and no multiple bonds.", "caveat": "In rev-vdW-DF2's tests of this slab with Cl, CO and an adatom, a finer k-mesh than the energies' moved an energy of adsorption by up to 0.03 eV (1.5%), a wider cell (where the site was the same) by 0.010 eV (0.6%), and more held layers by 0.06 eV (3.7%), where the percentages are of those energies' mean size.", "series": ["Thermal ALD on Mo(111) with SiH4, in which the metal's precursor changes", "Thermal ALD on Mo(111) from MoO2I2, in which the co-reactant changes", "Thermal ALD from MoO2I2 and SiH4, in which the film or its face changes"], "conditions": "MoO2I2 at 10 Pa for 2 s, then SiH4 at 100 Pa for 10 s, each followed by 5 s in vacuum.", "method": {"slab": "The slab was cut from the crystal at rev-vdW-DF2's lattice (a = 3.149 Å), and is 9.7 Å thick, with its lowest 50% of atoms held. In rev-vdW-DF2 its surface energy is 8% above that of the lowest face that was tried, (110).", "dft": "Plane-wave PAW DFT in our DFT code. Each adsorbed fragment and each step was calculated alone on a slab about 11 to 14 Å wide. Learned potentials proposed poses and paths, and rev-vdW-DF2 gave the structures and the adsorbates' harmonic vibrations. r²SCAN+rVV10, optB88-vdW and RPBE are single points on those. optB88-vdW is close kin to rev-vdW-DF2, so their agreement shows little. RPBE has no dispersion, and can leave a molecule unbound on those structures, which acts as a false barrier to its landing, so its kinetics means little for bulky precursors.", "network": "The steps were listed by rule: the loss of each ligand, the scissions of small fragments, chosen transfers of H and of ligands, and the ways to volatile products. A step outside that list may be faster. A metal complex or silane that any of our cycles doses is taken only in the pose in which it lands, even where a step makes it on the face. Some have a form that is lower by 0.2 to about 2 eV, so such a step can be far too slow.", "rates": "Harmonic transition-state theory, on the adsorbates' own modes less a saddle's lowest, with those under 50 cm⁻¹ raised to that, and ideal gases with their full entropy. There's no tunnelling, and equivalent paths count once. Diffusion and a molecule's landing in its adsorbed state are assumed to have no barrier. An atom joins or leaves a solid, with no barrier, as a bare adatom. On a flat face a lone one usually lies well above the solid, so the last ligand may leave more easily at a real step or island. A metal atom can also do so with one of the face's O, as at a kink, and in a further run with one halogen. Either can give etching, which may or may not be real. Where DFT's layers of a compound film's own elements, or of Al or Zn, gather into islands, atoms also pass straight between those and the solids, which can speed etching as well as growth, though a step's values are a lone adatom's. Other atoms first have to leave theirs.", "simulation": "Our own mean-field rate equations, with 15 sites a nm² and nothing fitted to measurements, ran from the clean face for up to 100 cycles. Residues can go on building up for thousands, so even a growth that isn't marked as still changing may later fall, or stop. By-products never return, one with a metal, Si or B but no C or H leaves no faster than its vapour pressure in that functional allows (where it isn't also a reactant, and the calculated solids and 100 Pa of O2 can make it up; RPBE's is often many powers of ten above the others', and can give false etching), and the face keeps its structure. In a cycle, residues stay on top and block the face, and a solid that their chemical potentials favour is only noted. The precursor was also run by itself, on the steps that all its cycles on this face share, and once more with its metal's carbides, nitrides, oxides and phosphides free to grow and one atomic layer of the film within reach. Any carbon of its own can also become graphite, with no barrier, in a third such run, and in no other. In those three its own O, and its N except on a nitride, are crowded as its other fragments are. No other solid has a surface of its own, so the model can miss the growth of an oxide that ends a real window. The cycles ended sooner only where they repeated exactly, or were very slow to integrate. Any others are marked as still changing if their deposit varied by over 5% plus 0.005 atoms a nm² in the last 30, unless they swing. A swing's mean can depend on the time steps. Si or B that nothing takes up stays adsorbed, so its dose limits itself by assumption. Bare foreign adatoms that are under 1e-20 a site name no solid, unless the face also holds islands of them, or bare carbon chains. A gas whose solids weren't calculated is assumed to have another halide's vapour pressure: MoOI4 takes MoOBr4's. In rev-vdW-DF2 at 300 °C, 37 pairs of one metal's like chlorides, bromides and iodides, of which at least one was under 100 Pa, differed by a mean 0.8 powers of ten (6% of the free energy of vaporisation), and Mo's and Rh's fluorides by up to 4.", "crowding": "A fragment's binding weakens as in DFT's layers of it, or of one with the same two or more atoms other than H, and steeply beyond the densest, which a small cell can make too sharp for a large ligand. Any other, and NH3, is raised by the layer's spreading pressure times its van der Waals footprint, and if it's volatile by at most its binding. Any attraction in DFT's layers is left out, unless single atoms gather into islands. A gas with a calculated vapour pressure counts as volatile above 1e-4 Pa, a sharp switch that can itself start or stop the growth. Only this cycle's own layers lend their curves, so another cycle on this face may crowd the same fragment differently. A molecule that may lie on top of the layer takes almost no room, so one that evaporates slowly can pile up past a layer. A metal complex's saddle is raised as its reactants are, and any other by the mean of its two sides. There are no hydrogen bonds between unlike species, so NH3 and H2O are hindered too much. In 5678 of our rev-vdW-DF2 calculations of a fragment or a saddle in a layer of another, made after this rule was chosen, the mean rise was 0.52 eV, and 0.80 eV by this rule, whose mean error was 0.50 eV (77% of the rises' mean size). 40% of those layers were of O, CO, Cl or F, and 75% on pure metals. A full layer can jam, since a step's products need their whole size in it, which can give a false lack of growth. Growth can be very sensitive to those sizes: making one residue 7% smaller cut one cycle's a hundredfold, and giving fragments that differ only in H their own sizes, in place of one, moved some onsets by over 200 K, in several functionals alike. The model also assumes that H crowds only H, that bare metal atoms crowd only each other, that a co-reactant's own O, N, halogen, Si, B, Al or Zn species crowd only each other (but for O beside a halide or oxide precursor), and that all the rest crowd each other. In DFT's layers those groups do crowd each other. The assumption stands in for a real layer's defects and for reactions on top of it, so the groups' amounts can add up to more than a real face holds. One further run has a single group. MoO and MoOH take MoO2's curve, scaled by their footprints."}, "checks_against_measurements": ["This model missed our pass mark against published processes (70% of each outcome right, and temperatures within 50 K, better than guessing their median and 75% in order). So did an earlier version, whose cases guided its changes. It ran at its own doses, on flat faces, and is fitted to no case, but wasn't built blind to any. Growth counted, self-limited or not, at any temperature that the paper tried, unless one foreign solid stayed favoured. The figures are rev-vdW-DF2's. Its new cases are too few for a pass. Of 6 processes that grew the metal, it grew it in 3, but all of those are just old cases with one more dose. In 6 that grew an oxide or a nitride, it grew no metal, but nothing else either. For 7 precursors, its temperatures of decomposition were a mean 219 K from the published ones (42% of the absolute temperature; +162 K with its sign), or 120 K (23%; +40 K) if their carbon can become graphite, against 85 K for guessing their median. Many of the published ones are only upper bounds, and one is disputed. On the old cases, which are no test of the changes, it grew the metal in 19 of the 24 that did (RPBE in 4, and rev-vdW-DF2 in 2 if every adsorbate crowds every other), and wrongly in 3 of the 11 that didn't. It was off by 78 K (16%; +58 K) in 18 lowest reported temperatures of growth, against 47 K for guessing, and by 267 K (50%; +255 K) in 8 of decomposition, or 126 K (24%; +37 K) with graphite, against 86 K. Temperatures outside 50 to 650 °C count as those ends, and without graphite 9 of the 15 precursors didn't decompose below 650 °C. Most of the processes that grew the metal burn the ligands of Ru, Rh or Ir, and none confirms the model's growth from a chloride, or of a silicide or an aluminide.", "The model also missed our pass mark on published processes for Co, Cu, Ni, Pt, W and four nitrides, with no silicide or aluminide among them. They were listed beforehand, but the model was then changed after runs on closely related cycles, and a few weren't calculated. In rev-vdW-DF2 it grew the metal in 13 of 15 that did (7 if every adsorbate crowds every other, and 4 in RPBE), though two of those were only a Cu precursor's own decomposition. The count stayed at 13 until more of nitrogen's steps were added, which made it 14, but that came after these results had been seen, so the gain is no test. It grew the metal in just 2 of 12 more that had been set aside as poorer tests. It grew a conducting nitride in 2 of 10 that did, and only from 450 °C. Of 28 that gave an oxide, another nitride or nothing, it wrongly grew the conductor in 11 (4 with that crowding), and nothing in 14. With O₂ or O₃ as the only co-reactant, all 12 processes of Co, Cu, Ni and W really gave oxides, but it gave the metal in 7. It was off by a mean 122 K (23% of the absolute temperature; +89 K with its sign) in 11 lowest reported temperatures of growth, most of all on the nitrides, against 79 K for guessing their median. In 11 temperatures of decomposition, many only bounds and none on Cu or Ni, it was off by 264 K (51%; +264 K), or 135 K (26%; +84 K) with graphite, against 66 K. Those figures count as 650 °C the 2 that didn't grow below that, and the 7 that didn't decompose (1 with graphite).", "Against the tabulated enthalpies of 26 whole reactions of 12 precursors (halides, carbonyls and RuO₄), for each molecule of precursor, the mean absolute error was 1.57 eV (47% of the mean size) in rev-vdW-DF2, 1.59 (47%) in r²SCAN+rVV10, 1.94 (57%) in optB88-vdW and 1.76 (52%) in RPBE. Every one was too far uphill in every method, so the methods' spread doesn't show this error. VASP repeated three of them in all but RPBE, and was a further 0.05 to 0.36 eV uphill (2% to 13% of the error). In rev-vdW-DF2, 93 differences between them of over 0.3 eV (5.1 on average) were 15% off, and 95% had the right sign. So rev-vdW-DF2 missed our pass mark (0.5 eV and 15%). For 3 that burn two precursors' ligands, the mean absolute error was 5.53 eV (8.9% of the mean size) in rev-vdW-DF2, 4.46 (7.1%) in r²SCAN+rVV10, 5.67 (9.1%) in optB88-vdW and 4.88 (7.8%) in RPBE. So rev-vdW-DF2 missed our pass mark (the same).", "Against 15 barriers of small molecules on Ru, Rh, Ir and NiAl, derived from measurements (three are those of functionals that match molecular beams, one of them RPBE), the mean absolute error was 0.41 eV (46% of the mean size) in rev-vdW-DF2, 0.50 (55%) in r²SCAN+rVV10, 0.35 (39%) in optB88-vdW and 0.16 (18%) in RPBE. On average rev-vdW-DF2 put the 7 from the gas 0.56 eV (77%) too low, the 5 splittings on the surface 0.29 eV (31%) too low and the 3 recombinations 0.28 eV (22%) too high. In rev-vdW-DF2, 29 differences between them of over 0.2 eV (0.87 on average) were 58% off, and 86% had the right sign. So rev-vdW-DF2 missed our pass mark (0.2 eV and 25%, with differences under 50% off and 85% right in sign). RPBE met it. Trends between faces are barely tested. No measured case had a halogen, a precursor or a large ligand, or was on Mo or a silicide.", "Against 9 binding energies of H, O and small molecules on Ru, Rh and Ir, derived from measurements, the mean absolute error was 0.33 eV (29% of the mean size) in rev-vdW-DF2, 0.49 (43%) in r²SCAN+rVV10, 0.33 (29%) in optB88-vdW and 0.29 (25%) in RPBE. In rev-vdW-DF2, all of them were too strong. RPBE's error is mostly that of NH₃ and two alkanes, which it binds too weakly or not at all. In rev-vdW-DF2, 7 differences between them of over 0.2 eV (0.61 on average) were 25% off, and 100% had the right sign. So rev-vdW-DF2 missed our pass mark (0.2 eV and 25%, with differences under 50% off and 85% right in sign). Trends between faces are barely tested. No measured case had a halogen, a precursor or a large ligand, or was on Mo or a compound."], "this_network": {"fragments": 46, "steps": {"with a saddle": 41, "with no saddle on their lowest proposed path": 7, "with an estimated top": 5, "dropped, since a fragment of theirs falls apart by itself": 19}, "layers": 9}, "how_steps_are_given": "Each functional's list is the reaction energy and the barrier (electronic, in eV), and log10 of the rate constant per second at 200, 300 and 400 °C. All are for the bare face, and count from reactants that lie apart, so crowding changes them. A rate is the constant times each reactant's coverage, and a landing's is for one site at its dose's pressure. The bonds and the prefactor are rev-vdW-DF2's, and the prefactor goes with the electronic barrier at 300 °C. The lists of fastest steps rank only scissions, chosen transfers and desorption, and not additions or most other reverse steps, which may be faster.", "cycle": {"simulation": "rev-vdW-DF2's at 575 °C", "outcome": "self-limited growth, with solid SiO2 favoured; the precursor by itself deposits more if its residues can form MoO2", "its last cycle's balance for each Mo atom, to two figures, without traces but with side reactions, which an endless supply of gas can make huge": "10 MoO2I2(g) + 2 SiH4(g) → Mo(s) + 9.1 MoO2I(g) + 2 SiO(g) + 4 H2(g) + 1.3 I2(g) + 8.5 I(g)", "doubt": "For its gases to leave at 575 °C, the model's crowding has to weaken their binding: MoO2I's by at least 3.6 eV, I's by at least 1.2 eV, SiO's by at least 1.2 eV and I2's by at least 2.5 eV. On a real face they may stay, or react in another way.", "route": "One closed route along that cycle's net flows, for one unit of Mo. Others run beside it, so its net reaction needn't be the balance.", "net": {"reaction": "MoO2I2(g) + 2 SiH4(g) → Mo(s) + 2 SiO(g) + 4 H2(g) + 2 I(g)", "electronic energy, and free energy at 200, 300 and 400 °C with each gas at 1 bar, in eV": {"rev-vdW-DF2": [5.44, 2.49, 1.91, 1.33], "r²SCAN+rVV10": [6.1, 3.15, 2.57, 1.99], "optB88-vdW": [5.52, 2.57, 1.99, 1.4], "RPBE": [5.61, 2.65, 2.07, 1.49]}, "agreement": "The functionals agree on the sign at 300 °C, where they differ by up to 0.66 eV, or 31% of its mean size.", "by_other_methods": {"about": "Enthalpy at 298 K, partly from measurement. The gases and the solid's free atoms are in each method, in Gaussians, with rev-vdW-DF2's vibrations. The atoms condense by their elements' measured enthalpies of sublimation (CRC Handbook, 2000), and a compound forms from its elements in rev-vdW-DF2. It has no spin–orbit coupling, whose lowering of a heavy atom would put deposition further downhill. No rate or simulation uses it. Against the tabulated enthalpies of 12 reductions of gaseous halides and oxides by H₂, the mean absolute error was 0.46 eV (20% of the mean size) in ωB97M-V, 0.55 (23%) in ωB97M(2) and 0.35 (15%) in CCSD(T). So ωB97M-V missed our pass mark (0.5 eV and 15%). On the 26 reactions by which the slabs' methods were checked, the mean absolute error was 0.72 eV (21% of the mean size) in ωB97M-V, 0.85 (25%) in ωB97M(2) and 0.32 (9.4%) in CCSD(T). On the 3 that burn ligands, the mean absolute error was 1.68 eV (2.7% of the mean size) in ωB97M-V, 1.68 (2.7%) in ωB97M(2) and 0.32 (2.1%) in CCSD(T) (on the 1 that gave a value). No scored case had Rh or Ir.", "enthalpy_at_25_°C_eV": {"CCSD(T)": 4.22, "ωB97M-V": 3.4, "ωB97M(2)": 4.69}}}, "doses": [{"dose": "MoO2I2", "sum": "MoO2I2(g) → MoO2* + 2 I(g)", "steps": [{"step": "MoO2I2(g) → MoO2I2*", "rev-vdW-DF2": [-7.29, 0.0, 3.6, 3.6, 3.5], "r²SCAN+rVV10": [-8.03, 0.0, 3.6, 3.6, 3.5], "optB88-vdW": [-7.18, 0.0, 3.6, 3.6, 3.5], "RPBE": [-5.27, 0.0, 3.6, 3.6, 3.5]}, {"step": "MoO2I2* → MoO2I* + I*", "rev-vdW-DF2": [-0.15, 0.49, 7.0, 7.9, 8.6], "r²SCAN+rVV10": [-0.19, 0.58, 6.1, 7.1, 7.9], "optB88-vdW": [-0.16, 0.53, 6.6, 7.6, 8.3], "RPBE": [-0.24, 0.5, 6.9, 7.8, 8.5], "bonds_at_the_saddle": "Mo–I 4.34 Å", "log10_prefactor": 12.2}, {"step": "MoO2I* → MoO2* + I*", "note": "Its lowest proposed path had no saddle. Any further barrier is the height of a pose on that path over the lowest one.", "rev-vdW-DF2": [-0.42, 0.0, 13.0, 13.1, 13.1], "r²SCAN+rVV10": [-0.47, 0.0, 13.0, 13.1, 13.1], "optB88-vdW": [-0.42, 0.0, 13.0, 13.1, 13.1], "RPBE": [-0.37, 0.0, 13.0, 13.1, 13.1], "log10_prefactor": 13.1}, {"step": "I* → I(g)", "times": "2", "rev-vdW-DF2": [3.79, 3.79, -26.0, -19.0, -14.2], "r²SCAN+rVV10": [4.01, 4.01, -28.4, -21.0, -15.8], "optB88-vdW": [3.77, 3.77, -25.8, -18.9, -14.0], "RPBE": [3.21, 3.21, -19.9, -14.0, -9.9], "log10_prefactor": 14.3}]}, {"dose": "SiH4", "sum": "MoO2* + 2 SiH4(g) → Mo(s) + 2 SiO(g) + 4 H2(g)", "steps": [{"step": "MoO2* → MoO* + O*", "rev-vdW-DF2": [0.47, 1.13, 1.3, 3.4, 4.8], "r²SCAN+rVV10": [0.54, 1.25, 0.0, 2.3, 3.9], "optB88-vdW": [0.49, 1.12, 1.4, 3.5, 4.9], "RPBE": [0.42, 0.93, 3.4, 5.1, 6.3], "bonds_at_the_saddle": "Mo–O 2.90 Å", "log10_prefactor": 13.3}, {"step": "SiH4(g) → SiH4*", "times": "2", "rev-vdW-DF2": [-0.51, 0.0, 5.2, 5.1, 5.1], "r²SCAN+rVV10": [-0.59, 0.0, 5.2, 5.1, 5.1], "optB88-vdW": [-0.49, 0.0, 5.2, 5.1, 5.1], "RPBE": [-0.01, 0.0, 3.5, 3.6, 3.8]}, {"step": "SiH4* → SiH3* + H*, with no saddle by assumption", "times": "2", "note": "Many starts of SiH4* fell apart as they relaxed on the learned potential PET-MAD, so the simulation lets it split and rejoin with no saddle, beside any path that has one. DFT didn't test that.", "reaction_energy_eV": {"rev-vdW-DF2": -2.65, "r²SCAN+rVV10": -3.06, "optB88-vdW": -2.43, "RPBE": -2.51}}, {"step": "SiH3* → SiH2* + H*", "times": "2", "rev-vdW-DF2": [-0.22, 0.26, 10.8, 11.3, 11.6], "r²SCAN+rVV10": [-0.25, 0.26, 10.9, 11.3, 11.6], "optB88-vdW": [-0.22, 0.29, 10.6, 11.0, 11.4], "RPBE": [-0.22, 0.27, 10.7, 11.2, 11.5], "bonds_at_the_saddle": "Si–H 1.83 Å", "log10_prefactor": 13.6}, {"step": "SiH2* → SiH* + H*", "times": "2", "rev-vdW-DF2": [-0.32, 0.11, 12.2, 12.4, 12.5], "r²SCAN+rVV10": [-0.37, 0.09, 12.3, 12.5, 12.6], "optB88-vdW": [-0.32, 0.12, 12.0, 12.2, 12.4], "RPBE": [-0.33, 0.11, 12.1, 12.3, 12.5], "bonds_at_the_saddle": "Si–H 1.82 Å", "log10_prefactor": 13.3}, {"step": "MoO* → Mo(s) + O*, as at a kink, with no saddle by assumption", "reaction_energy_eV": {"rev-vdW-DF2": -0.01, "r²SCAN+rVV10": -0.02, "optB88-vdW": 0.01, "RPBE": 0.3}}, {"step": "SiH* → Si* + H*", "times": "2", "rev-vdW-DF2": [-0.44, 0.15, 11.8, 12.1, 12.2], "r²SCAN+rVV10": [-0.5, 0.15, 11.8, 12.1, 12.2], "optB88-vdW": [-0.44, 0.16, 11.7, 12.0, 12.2], "RPBE": [-0.44, 0.16, 11.7, 12.0, 12.2], "bonds_at_the_saddle": "Si–H 1.81 Å", "log10_prefactor": 13.4}, {"step": "Si* + O* → SiO*", "times": "2", "rev-vdW-DF2": [0.41, 0.86, 3.9, 5.5, 6.6], "r²SCAN+rVV10": [0.5, 1.0, 2.3, 4.2, 5.5], "optB88-vdW": [0.37, 0.83, 4.2, 5.7, 6.8], "RPBE": [0.2, 0.71, 5.4, 6.7, 7.7], "bonds_at_the_saddle": "O–Si 2.46 Å", "log10_prefactor": 13.0}, {"step": "SiO* → SiO(g)", "times": "2", "rev-vdW-DF2": [4.12, 4.12, -26.8, -19.3, -14.1], "r²SCAN+rVV10": [4.7, 4.7, -33.0, -24.4, -18.4], "optB88-vdW": [3.96, 3.96, -25.1, -17.9, -12.9], "RPBE": [3.64, 3.64, -21.7, -15.0, -10.4], "log10_prefactor": 16.9}, {"step": "2 H* → H2*", "times": "4", "rev-vdW-DF2": [0.9, 1.0, 2.9, 4.7, 6.0], "r²SCAN+rVV10": [1.05, 1.12, 1.6, 3.7, 5.1], "optB88-vdW": [0.91, 1.03, 2.6, 4.5, 5.8], "RPBE": [0.9, 1.0, 2.9, 4.7, 6.0], "bonds_at_the_saddle": "H–H 1.21 Å", "log10_prefactor": 13.5}, {"step": "H2* → H2(g)", "times": "4", "rev-vdW-DF2": [0.22, 0.22, 12.4, 12.7, 12.9], "r²SCAN+rVV10": [0.3, 0.3, 11.6, 12.0, 12.3], "optB88-vdW": [0.19, 0.19, 12.8, 13.0, 13.1], "RPBE": [0.03, 0.03, 13.0, 13.1, 13.1], "log10_prefactor": 14.7}]}]}, "competing_reactions": {"fastest_steps_of_each_reactant_and_ligand": {"MoO2I2*": [{"step": "MoO2I2* → MoO2* + 2 I*, with no saddle by assumption", "note": "Many starts of MoO2I2* fell apart as they relaxed on the learned potential PET-MAD, so the simulation lets it split and rejoin with no saddle, beside any path that has one. DFT didn't test that.", "reaction_energy_eV": {"rev-vdW-DF2": -0.57, "r²SCAN+rVV10": -0.66, "optB88-vdW": -0.58, "RPBE": -0.61}}, {"step": "MoO2I2* → MoO2I* + I*", "values": "as above"}, {"step": "MoO2I2* → MoOI2* + O*", "rev-vdW-DF2": [0.14, 0.62, 6.5, 7.7, 8.5], "r²SCAN+rVV10": [0.14, 0.7, 5.6, 6.9, 7.9], "optB88-vdW": [0.2, 0.64, 6.3, 7.5, 8.3], "RPBE": [0.33, 0.5, 7.8, 8.7, 9.4], "bonds_at_the_saddle": "Mo–O 2.89 Å", "log10_prefactor": 13.1}, {"step": "MoO2I2* → MoO2I2(g)", "rev-vdW-DF2": [7.29, 7.29, -58.4, -45.0, -35.6], "r²SCAN+rVV10": [8.03, 8.03, -66.3, -51.6, -41.2], "optB88-vdW": [7.18, 7.18, -57.2, -44.1, -34.8], "RPBE": [5.27, 5.27, -36.9, -27.3, -20.5], "log10_prefactor": 19.1}], "SiH4*": [{"step": "SiH4* → SiH3* + H*", "note": "Its lowest proposed path had no saddle. Any further barrier is the height of a pose on that path over the lowest one.", "rev-vdW-DF2": [-2.65, 0.0, 13.0, 13.1, 13.1], "r²SCAN+rVV10": [-3.06, 0.0, 13.0, 13.1, 13.1], "optB88-vdW": [-2.43, 0.0, 13.0, 13.1, 13.1], "RPBE": [-2.51, 0.0, 13.0, 13.1, 13.1], "log10_prefactor": 13.1}, {"step": "SiH4* → SiH4(g)", "rev-vdW-DF2": [0.51, 0.51, 9.4, 10.2, 10.8], "r²SCAN+rVV10": [0.59, 0.59, 8.5, 9.5, 10.1], "optB88-vdW": [0.49, 0.49, 9.6, 10.4, 10.9], "RPBE": [0.01, 0.01, 13.0, 13.1, 13.1], "log10_prefactor": 14.7}]}, "the_precursor_alone": {"about": "One dose and purge of the precursor on the clean face at 400 °C, in rev-vdW-DF2's simulation.", "gases_given_off_less_taken_up_per_nm2": {"MoO2I2(g)": -9.2, "I2(g)": 9.1, "I(g)": 0.12}, "left_on_each_nm2": {"MoO2*": 6.5, "O*": 3.6, "Mo*": 0.97, "MoO3*": 0.62}, "doubt": "For its gases to leave at 400 °C, the model's crowding has to weaken their binding: I2's by at least 3.1 eV. On a real face they may stay, or react in another way.", "one_of_its_routes": "MoO2I2(g) → MoO2* + I2(g)", "steps": [{"step": "MoO2I2(g) → MoO2I2*", "values": "as above"}, {"step": "MoO2I2* → MoO2I* + I*", "values": "as above"}, {"step": "MoO2I* → MoO2* + I*", "values": "as above"}, {"step": "2 I* → I2(g)", "note": "No minimum was found for I2*, whose pieces stand for it.", "rev-vdW-DF2": [5.34, 5.34, -40.7, -31.0, -24.1], "r²SCAN+rVV10": [5.93, 5.93, -47.1, -36.2, -28.6], "optB88-vdW": [5.34, 5.34, -40.8, -31.0, -24.2], "RPBE": [4.43, 4.43, -31.1, -23.0, -17.4], "log10_prefactor": 15.9}]}, "by_thermodynamics": {"about": "Each reactant's most favourable overall reaction by itself or with the film, whatever its rate, among the calculated solids and this network's gases, by rev-vdW-DF2's free energy at 300 °C.", "MoO2I2": {"reaction": "Mo(s) + MoO2I2(g) → MoI2(s) + MoO2(s)", "electronic energy, and free energy at 200, 300 and 400 °C with each gas at 1 bar, in eV": {"rev-vdW-DF2": [-2.69, -1.48, -1.24, -1.01], "r²SCAN+rVV10": [-3.13, -1.92, -1.68, -1.45], "optB88-vdW": [-2.95, -1.74, -1.5, -1.27], "RPBE": [-0.73, 0.47, 0.71, 0.95]}, "agreement": "The functionals disagree on the sign at 300 °C, where they differ by up to 2.39 eV, or 186% of its mean size."}, "SiH4": {"reaction": "3 Mo(s) + SiH4(g) → Mo3Si(s) + 2 H2(g)", "electronic energy, and free energy at 200, 300 and 400 °C with each gas at 1 bar, in eV": {"rev-vdW-DF2": [-1.44, -1.94, -2.03, -2.13], "r²SCAN+rVV10": [-1.55, -2.05, -2.14, -2.23], "optB88-vdW": [-1.19, -1.69, -1.78, -1.88], "RPBE": [-1.24, -1.74, -1.83, -1.93]}, "agreement": "The functionals agree on the sign at 300 °C, where they differ by up to 0.36 eV, or 19% of its mean size."}}, "decomposition_in_the_gas": {"method": "Single points in Gaussian bases in our DFT code, on PBE0-D3(BJ) structures, for the single steps that a search with the learned potential OrbMol-v2 found likeliest. Saddles have transition-state theory's rates, and bonds that break without one a ceiling, from rejoining at every collision. The rates are for 10 Pa of the vapour in 100 Pa of N2, and are forward ones alone, so less is lost where the products rejoin. Surfaces, chains and routes of several steps aren't counted, and can be far faster. Against 5 measured rates of silanes' and aluminium alkyls' eliminations at high pressure, the rates were off by a mean factor of 18.1 in ωB97M-V, 19.8 in PBE0-D3(BJ) and 86.0 in r²SCAN-D4. As free-energy barriers, in ωB97M-V, 8 differences between them of over 0.2 eV (0.68 on average) were 29% off, and 100% had the right sign. So ωB97M-V missed our pass mark (tenfold, with differences under 50% off and 85% right in sign). No transition metal's rate was checked, nor the slowing at low pressure. These rates aren't in the simulation.", "MoO2I2": {"fastest_at_400_°C": "MoO2I2 → MoO2I + I", "log10 of a ceiling on the calculated channels' forward rate per second at 200, 300 and 400 °C": {"ωB97M-V": [-12.8, -8.4, -5.3], "PBE0-D3(BJ)": [-15.4, -10.5, -7.0], "r²SCAN-D4": [-16.6, -11.4, -7.8], "ωB97M(2)": [-16.1, -11.0, -7.5], "CCSD(T)": [-15.3, -10.3, -6.9]}}, "SiH4": {"fastest_at_400_°C": "SiH4 → SiH2 + H2", "doubts": ["This molecule is one of the check's. At 837 °C and high pressure, ωB97M-V's rate for single molecules is 7.4 times too slow."], "log10 of the calculated channels' forward rate per second at 200, 300 and 400 °C": {"ωB97M-V": [-13.9, -9.4, -6.3], "PBE0-D3(BJ)": [-14.8, -10.2, -6.9], "r²SCAN-D4": [-15.2, -10.5, -7.2], "ωB97M(2)": [-14.9, -10.2, -7.0], "CCSD(T)": [-14.4, -9.8, -6.7]}}}}, "simulated_growth": {"about": "Simulated every 25 °C. Growth is the metal's atoms a nm² in the last cycle, and counts from 0.15. It's unlimited, as in chemical vapour deposition, if it's over 30 or if a dose of the precursor by itself still deposits over a quarter as much after 200 to 1,900 s of it, on the shared steps, which lack any traps or routes that this cycle's add. That deposit may then still be changing, by tenfold or more. What one reactant deposits otherwise is named at about that share, and etching is a net loss of the metal. Such rates assume an endless supply of gas. Self-limited growth needn't be saturated, since the cycle may clear the residues that stop a reactant by itself. A window is where growth is self-limited, the metal's share of the deposit is within 9 at.% of the film's, the precursor doesn't go on depositing with its residues, and no foreign solid is named. One is named only if it's favoured at the end of every dose (in unlimited growth, of the precursor's), among the elements and the incomplete set of compounds, nearly all binary, that were calculated. The face also has to hold over one atom a nm² of each of its foreign elements, even if only in whole ligands, so a solid may be favoured within a window too. Of several, the one that gains most for each of its atoms is named, though another may be more stable. All four functionals put every checked deposition from a halide, a carbonyl or RuO4 too far uphill, by about half of its enthalpy's mean size, so a lack of growth, or etching, may be false even where they agree.", "doubt": "MoO2I or MoO3 or SiO leaves as fast as its vapour pressure in the model allows at 550 to 650 °C in rev-vdW-DF2; 525 to 650 °C in optB88-vdW; 425 to 550 °C in RPBE. That rate is an upper bound, and the pressure can be several powers of ten off, so any etching, onset or end of growth there is unsure. In rev-vdW-DF2 MoO2I2's dose is over 10,000 times its vapour pressure at 50 to 75 °C, so it would probably just condense there. The model doesn't let it, so any growth there may be false. In rev-vdW-DF2 at 225 to 650 °C the cycles leave over 1.5 units of adsorbed oxide on each nm². Its crowding is from DFT's layers, which from 5 or 6 units a nm² are two storeys of linked oxide, so a real face may go on oxidising. Those curves are unsure among O*, and any oxyhalides keep their footprints. ", "rev-vdW-DF2": {"outcomes": {"50 to 225 °C": "no growth of Mo, with solid SiO2 favoured", "250 to 550 °C": "no growth of Mo, with solid SiO2 favoured; the precursor by itself deposits more if its residues can form MoO2", "575 to 650 °C": "self-limited growth, with solid SiO2 favoured; the precursor by itself deposits more if its residues can form MoO2"}, "°C": [100, 150, 200, 250, 300, 350, 400], "Mo in a cycle": [0, 0, 0, 0, 0, 0, 0], "Mo from the precursor alone": [0, 0, 0.01, 0, 0, 0, 0], "the same if its residues can form solids": [0, 0, 0.016, 0.87, 4.8, 34, 220], "at_400_°C_where_the_cycles_give_no_growth": {"left_on_each_nm2": {"Si*": 18, "MoO2*": 8.1, "O*": 4.5, "Mo*": 0.97}, "most_limiting_step": "The face is still slowly filling with O, of which the doses remove less than they bring."}}, "r²SCAN+rVV10": {"outcomes": {"50 to 275 °C": "no growth of Mo, with solid SiO2 favoured", "300 to 450 °C": "no growth of Mo, with solid SiO2 favoured; the precursor by itself deposits more if its residues can form MoO2", "475 to 625 °C": "no growth of Mo, with solid SiO2 favoured", "650 °C": "etching, with solid SiO2 favoured"}, "°C": [100, 150, 200, 250, 300, 350, 400], "Mo in a cycle": [0, 0, 0, 0, 0, 0, 0], "Mo from the precursor alone": [0, 0, 0, 0.017, 0, 0, 0], "the same if its residues can form solids": [0, 0, 0, 0.008, 1.2, 6.9, 41], "at_400_°C_where_the_cycles_give_no_growth": {"left_on_each_nm2": {"Si*": 18, "MoO2*": 7.8, "O*": 5.8, "Mo*": 0.56}, "most_limiting_step": "The face is still slowly filling with O, of which the doses remove less than they bring."}}, "optB88-vdW": {"outcomes": {"50 to 200 °C": "no growth of Mo, with solid SiO2 favoured", "225 to 550 °C": "no growth of Mo, with solid SiO2 favoured; the precursor by itself deposits more if its residues can form MoO2", "575 to 600 °C": "self-limited growth, with solid SiO2 favoured; the precursor by itself deposits more if its residues can form MoO2", "625 to 650 °C": "self-limited growth, with solid SiO2 favoured"}, "°C": [100, 150, 200, 250, 300, 350, 400], "Mo in a cycle": [0, 0, 0, 0, 0, 0, 0], "Mo from the precursor alone": [0, 0, 0.015, 0, 0, 0, 0], "the same if its residues can form solids": [0, 0, 0.029, 0.65, 3.8, 29, 180], "still_changing_in_the_last_cycle": "275 °C", "at_400_°C_where_the_cycles_give_no_growth": {"left_on_each_nm2": {"Si*": 18, "MoO2*": 8.0, "O*": 4.9, "Mo*": 1.2}, "most_limiting_step": "The face is still slowly filling with O, of which the doses remove less than they bring."}}, "RPBE": {"outcomes": {"50 to 425 °C": "no growth of Mo, with solid SiO2 favoured", "450 °C": "self-limited growth, with solid SiO2 favoured", "475 to 500 °C": "self-limited growth, with solid MoSi2 favoured", "525 °C": "self-limited growth, with solid Mo5Si3 favoured", "550 to 650 °C": "self-limited growth"}, "°C": [100, 150, 200, 250, 300, 350, 400], "Mo in a cycle": [0, 0, 0, 0, 0, -0.012, -0.053], "Mo from the precursor alone": [0, 0, 0, 0, 0, -0.012, -0.069], "at_400_°C_where_the_cycles_give_no_growth": {"left_on_each_nm2": {"Si*": 18, "MoO2*": 2.9, "O*": 2.2, "Mo*": 1.9}, "most_limiting_step": "SiO* → SiO(g), in the dose and purge of SiH4. Its barrier on the bare face is 3.64 eV. Made ten times faster both ways, it raises the growth a few cycles later from -0.053 to 0.09, the most of 12 tried that pile up no residue. Over the last 20 of 200 more cycles the mean growth is 0.089 with that haste, and -0.053 without. The gas's vapour pressure may be what limits it."}}, "rev-vdW-DF2, if every adsorbate crowds every other": {"50 to 75 °C": "no growth of Mo, with solid MoO2 favoured", "100 °C": "no growth of Mo, with solid SiO2 favoured", "125 to 225 °C": "no growth of Mo, with solid MoSi2 favoured", "250 to 475 °C": "no growth of Mo, with solid SiO2 favoured; the precursor by itself deposits more if its residues can form MoO2", "500 to 650 °C": "no growth of Mo, with solid MoSi2 favoured; the precursor by itself deposits more if its residues can form MoO2"}, "rev-vdW-DF2, if a metal atom can join or leave the film with one halogen, as at a kink": {"50 to 225 °C": "no growth of Mo, with solid SiO2 favoured", "250 to 550 °C": "no growth of Mo, with solid SiO2 favoured; the precursor by itself deposits more if its residues can form MoO2", "575 to 650 °C": "self-limited growth, with solid SiO2 favoured; the precursor by itself deposits more if its residues can form MoO2"}}, "one_simulated_cycle": {"about": "Cycle 5 of rev-vdW-DF2's simulation at 575 °C, on each nm². Only the largest amounts are given.", "doses": [{"dose": "MoO2I2", "gases_given_off_less_taken_up": {"MoO2I2(g)": -2.4, "MoO2I(g)": 2.2, "I(g)": 2.0, "I2(g)": 0.31, "SiO(g)": 0.15}, "left_after_its_purge": {"Si*": 17, "MoO2*": 7.5, "O*": 4.8, "Mo*": 2.0, "MoO3*": 0.15, "SiO*": 0.092}}, {"dose": "SiH4", "gases_given_off_less_taken_up": {"H2(g)": 0.95, "SiH4(g)": -0.47, "SiO(g)": 0.32}, "left_after_its_purge": {"Si*": 18, "MoO2*": 7.4, "O*": 4.7, "Mo*": 2.0, "MoO3*": 0.19}}]}, "simulated_window_up_to_400_°C": {"rev-vdW-DF2": "none", "r²SCAN+rVV10": "none", "optB88-vdW": "none", "RPBE": "none", "agreement": "No functional has one.", "rev-vdW-DF2, if every adsorbate crowds every other": "none", "rev-vdW-DF2, if a metal atom can join or leave the film with one halogen, as at a kink": "none"}}